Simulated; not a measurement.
{"property": "how strain changes a hop's barrier", "host": "zinc-blende AlAs", "formula": "AlAs", "defect": "an interstitial Ge", "symbol": "Ge_i", "method": "Plane-wave PAW DFT, in a supercell of 256 sites with one k-point away from Γ, Gaussian smearing of 0.01 eV and no symmetry, at 0 K and without vibrations, dispersion or spin–orbit coupling. The starts are the lowest form and the highest saddle of the lowest path for long-range travel that a search with elastic bands had found in r²SCAN, without strain and with an older build. r²SCAN relaxed the atoms to 0.005 eV/Å without strain, and to 0.01 at each strain of the series. The saddle, to twice those forces, came from a minimum-mode search that tested its curvature and order once but not its ends, and was mostly followed by relaxations across that mode and our own Newton steps along it. HSE06, PBEsol and DD-r²SCAN each moved the atoms again, without strain. Each method has its own lattice and elastic constants, and its cutoff's middle is 450 eV in r²SCAN, 390 eV in HSE06, 390 eV in PBEsol and 450 eV in DD-r²SCAN. DD-r²SCAN is a dielectric-dependent global hybrid on r²SCAN, whose 12.1% of exact exchange is the inverse of r²SCAN's optical permittivity. Each relaxed cell was searched for lower electronic states. A strained one starts from the unstrained structure and magnetic order, so another form may come lower under strain. Dipoles come from the stress less the perfect supercell's, averaged over the defect's own symmetry.", "known_error": "This kind missed its check against measurements. The main methods missed five measured migration volumes, all small, by 93% of their mean size on average. Only one was in a host with a gap, germanium, where r²SCAN has the right sign but over twice the size. No saddle's anisotropy was checked. A migration volume can depend on the supercell's size, mostly in oxides and Ge. In r²SCAN a larger supercell changed 13 of 77 migration volumes by over 10% and 0.5 Å³, with a median of 19% among those. Ten of them were among the 32 in oxides, and two among the five in Ge.", "definitions": "Strain and stress are positive in tension. The conventional cell's a lies along x and its b in the plane of x and y, and tensors are listed as xx, yy, zz, yz, xz and xy. The elastic dipole is minus the formation energy's slope in the strain, with the atoms' chemical potentials fixed. The relaxation volume is that energy's slope in the pressure, where 1 Å³ is 6.24 meV/GPa. It's the crystal's change of volume at a fixed number of sites. An atom's listed neighbours are only its nearest, and may leave out bonds that are over about a tenth longer. The barrier is the saddle's energy over the lowest form's, which needn't lie beside it, and leaves out the defect's formation. The migration dipole is the saddle's less the mean over the lowest form's orientations, and a positive migration volume means that pressure raises the barrier. Under biaxial strain the crystal is a film on the named plane with a free face, and under uniaxial stress a bar along the named direction with free sides, both by linear elasticity. Slopes are for the printed orientation under each equivalent plane or direction. The series takes at each sign the one that lowers the energy most, as if the defect could turn, and does so for the form and the saddle separately, so it gives the easiest copy of this hop, which needn't be enough for long-range travel. The barrier's slopes hold only while a strain splits the lowest form's orientations by less than kT.", "notes": ["This charge needn't be the stable one at a given Fermi level.", "PBEsol has no value for the saddle, since an atom moved 0.43 Å from r²SCAN's structure.", "In DD-r²SCAN the program doubted the state or energy of the saddle (replaced_spins).", "In r²SCAN the search for lower electronic states lowered the saddle by 0.05 eV, and the values are for that lower state.", "The series has no value for the saddle at any strain, since its run didn't start in the same electronic state."], "host_crystal": {"space_group": "F-43m", "a_b_c_Å": {"r²SCAN": [5.679, 5.679, 5.679], "HSE06": [5.683, 5.683, 5.683], "PBEsol": [5.674, 5.674, 5.674], "DD-r²SCAN": [5.668, 5.668, 5.668]}, "volume_per_atom_Å3": {"r²SCAN": 22.89, "HSE06": 22.94, "PBEsol": 22.84, "DD-r²SCAN": 22.76}, "bulk_modulus_GPa": {"r²SCAN": 76, "HSE06": 76, "PBEsol": 72, "DD-r²SCAN": 78}, "elastic_constants_in_r²SCAN_GPa": {"C11": 116, "C12": 55, "C44": 58}, "band_gap_eV": {"r²SCAN": 1.81, "HSE06": 2.09, "PBEsol": 1.34, "DD-r²SCAN": 2.34}, "gap_under_pressure_meV_per_GPa": {"r²SCAN": -19.6, "HSE06": -21.4, "PBEsol": -23.3, "DD-r²SCAN": -18.2}}, "lowest_form": {"charge": 0, "net_spin_μB": 0, "structure_in_r²SCAN": {"point_group_within_0.04_Å": "m", "in_words": "One Ge lies between the sites, with 1 Al at 2.32 Å, 1 As at 2.43 Å and 1 Al at 2.65 Å. One Al has 1 Ge at 2.32 Å and 3 As at 2.37 to 2.51 Å, and lies 0.74 Å from a site of Al, which in the perfect crystal has 4 neighbours at a mean 2.46 Å. The host's other largest moves are As by 0.74 Å.", "nearest_atoms_Å": ["Al 0.82 -0.05 0.82", "Ge -0.82 0.05 -0.82", "As 1.91 -1.85 1.91", "As -1.52 -2.17 -1.52", "As 1.95 1.20 -1.05", "As -1.05 1.20 1.95", "Al -2.67 -0.33 -2.67"]}, "Bader_charges_and_volumes_in_r²SCAN": "Ge -0.58 e and 24.9 Å³; Al +2.00 e and 8.4 Å³; the perfect host's Al +2.11 e and 7.2 Å³; the perfect host's As -2.11 e and 38.6 Å³", "elastic_dipole_eV": {"r²SCAN": [12.2, 9.1, 12.2, 2.6, 6.0, 2.6], "HSE06": [12.0, 8.7, 12.0, 2.6, 6.1, 2.6], "PBEsol": [10.5, 7.6, 10.5, 2.1, 5.6, 2.1], "DD-r²SCAN": [12.5, 9.3, 12.5, 2.7, 6.2, 2.7]}, "relaxation_volume_Å3": {"r²SCAN": 23.6, "HSE06": 23.1, "PBEsol": 21.2, "DD-r²SCAN": 23.4}}, "saddle": {"charge": 0, "net_spin_μB": 0, "structure_in_r²SCAN": {"point_group_within_0.04_Å": "m", "in_words": "One Ge lies between the sites, with 1 As at 2.36 Å, 1 Al at 2.38 Å and 2 Al at 2.73 Å. One As lies between the sites, with 1 Ge at 2.36 Å and 3 Al at 2.39 to 2.51 Å. A site of As, which in the perfect crystal has 4 neighbours at a mean 2.46 Å, is empty, with 2 Al at 2.57 Å, 1 Al at 2.77 Å and 1 Al at 2.97 Å from its middle. The host's other largest moves are Al by 0.52 Å, Al by 0.31 Å and As by 0.30 Å.", "nearest_atoms_Å": ["As 0.81 0.20 -0.81", "Ge -0.86 0.09 0.86", "Al -1.69 -1.98 1.69", "Al 1.66 -1.86 -1.66", "Al 1.57 1.24 1.35", "Al -1.35 1.24 -1.57", "As -3.00 -0.35 3.00"]}, "Bader_charges_and_volumes_in_r²SCAN": "Ge -0.52 e and 25.2 Å³; As -1.63 e and 32.7 Å³", "elastic_dipole_eV": {"r²SCAN": [11.7, 12.1, 11.7, -2.3, -6.6, 2.3], "HSE06": [12.1, 11.2, 12.1, -2.9, -5.9, 2.9], "DD-r²SCAN": [12.0, 12.5, 12.0, -2.6, -6.8, 2.6]}, "relaxation_volume_Å3": {"r²SCAN": 25.1, "HSE06": 25.0, "DD-r²SCAN": 25.0}}, "hop": {"largest_moves_between_its_ends": "Ge by (-1.5, 0.0, -1.5) Å", "barrier_eV": {"r²SCAN": 0.58, "HSE06": 0.61, "DD-r²SCAN": 0.58}, "migration_dipole_eV": {"r²SCAN": [0.6, 1.0, 0.6, -2.3, -6.6, 2.3], "HSE06": [1.2, 0.3, 1.2, -2.9, -5.9, 2.9], "DD-r²SCAN": [0.6, 1.0, 0.6, -2.6, -6.8, 2.6]}, "migration_volume_Å3": {"r²SCAN": 1.6, "HSE06": 1.9, "DD-r²SCAN": 1.5}, "slopes_of_the_barrier": {"meV_per_%_of_biaxial_strain": {"(0 0 1), (1 0 0)": {"r²SCAN": -10, "HSE06": -4, "DD-r²SCAN": -11}, "(0 1 0)": {"r²SCAN": -3, "HSE06": -22, "DD-r²SCAN": -2}}, "meV_per_%_of_strain_under_uniaxial_stress": {"[1 1 0], [0 1 -1]": {"r²SCAN": -29, "HSE06": -32, "DD-r²SCAN": -32}, "[1 -1 0], [0 1 1]": {"r²SCAN": 18, "HSE06": 28, "DD-r²SCAN": 22}, "[1 0 -1]": {"r²SCAN": -69, "HSE06": -71, "DD-r²SCAN": -71}, "[1 0 1]": {"r²SCAN": 66, "HSE06": 50, "DD-r²SCAN": 68}}}, "classical_rates_with_an_assumed_prefactor_of_1e13_per_s": {"at_400_°C": {"log10_of_hops_per_s": {"r²SCAN": 8.7, "HSE06": 8.4, "DD-r²SCAN": 8.6}, "factor_at_1_GPa_of_pressure": {"r²SCAN": 0.84, "HSE06": 0.81, "DD-r²SCAN": 0.85}, "range_of_the_methods_in_decades": 0.2}}}, "agreement_of_the_methods": "Each of the defect's volumes and slopes has 3 to 4 methods. Of the 9 that aren't close to zero, they agree on every sign, and their range is a median 21% of the largest size.", "series_in_r²SCAN": {"hydrostatic_pressure": {"volume_change_%": [-1.5, 0.0, 1.5], "pressure_GPa": [1.17, 0.0, -1.1], "lowest_form": {"change_in_formation_energy_meV": [169, 0, -165], "mean_distance_from_Ge_to_its_1_nearest_Al_Å": [2.313, 2.317, 2.32]}, "saddle": {"change_in_formation_energy_meV": [null, 0, null], "mean_distance_from_Ge_to_its_1_nearest_As_Å": [null, 2.362, null]}, "barrier_eV": [null, 0.581, null]}, "biaxial_strain_on_(0 0 1)_unless_another_is_named": {"strain_%": [-2.0, -1.0, 0.0, 1.0, 2.0], "stress_GPa": [-2.55, -1.23, 0.0, 1.15, 2.24], "volume_change_per_unit_strain": 1.05, "lowest_form": {"plane": ["(0 0 1)", "(0 0 1)", null, "(0 1 0)", "(0 1 0)"], "change_in_formation_energy_meV": [74, 58, 0, -158, -318], "mean_distance_from_Ge_to_its_1_nearest_Al_Å": [2.32, 2.317, 2.317, 2.32, 2.324]}, "saddle": {"change_in_formation_energy_meV": [null, null, 0, null, null], "mean_distance_from_Ge_to_its_1_nearest_As_Å": [null, null, 2.362, null, null]}, "barrier_eV": [null, null, 0.581, null, null]}, "uniaxial_stress_along_[1 1 0]_unless_another_is_named": {"strain_%": [-1.0, 0.0, 1.0], "stress_GPa": [-1.2, 0.0, 1.15], "volume_change_per_unit_strain": 0.52, "lowest_form": {"direction": ["[1 0 -1]", null, "[1 0 1]"], "change_in_formation_energy_meV": [13, 0, -141], "mean_distance_from_Ge_to_its_1_nearest_Al_Å": [2.317, 2.317, 2.321]}, "saddle": {"change_in_formation_energy_meV": [null, 0, null], "mean_distance_from_Ge_to_its_1_nearest_As_Å": [null, 2.362, null]}, "barrier_eV": [null, 0.581, null]}}, "run_times": ["r²SCAN relaxation and search for lower states of the perfect supercell, in the DFT code (256 atoms): 180 s on 32 vCPUs (AMD EPYC).", "r²SCAN relaxation and search for lower states, in the DFT code (257 atoms): 620 s on 32 vCPUs (AMD EPYC 9755).", "r²SCAN relaxations and searches for lower states under strain of the perfect supercell, in the DFT code, 5 runs (256 atoms): 357 to 1,077 s each on 32 vCPUs (AMD EPYC, AMD EPYC 9755).", "r²SCAN relaxations and searches for lower states under strain, in the DFT code (257 atoms): 3,483 s on 32 vCPUs (Intel Xeon 6975P-C).", "r²SCAN saddle search and search for lower states, in the DFT code (257 atoms): 12,353 s on 32 vCPUs (Intel Xeon 6975P-C).", "r²SCAN saddle searches and searches for lower states under strain, in the DFT code (257 atoms): 3,969 s on 32 vCPUs (AMD EPYC 9755).", "HSE06 relaxation and search for lower states of the perfect supercell, in the DFT code (256 atoms): 62 s on one H200.", "HSE06 relaxation and search for lower states, in the DFT code (257 atoms): 70 s on one H100.", "HSE06 saddle search and search for lower states, in the DFT code (257 atoms): 395 s on one H100.", "PBEsol relaxation and search for lower states of the perfect supercell, in the DFT code (256 atoms): 256 s on 16 vCPUs (AMD EPYC).", "PBEsol relaxation and search for lower states, in the DFT code (257 atoms): 535 s on 16 vCPUs (AMD EPYC 9755).", "PBEsol saddle search and search for lower states, in the DFT code (257 atoms): 2,413 s on 16 vCPUs (Intel Xeon 6975P-C).", "DD-r²SCAN relaxation and search for lower states of the perfect supercell, in the DFT code (256 atoms): 93 s on one H100.", "DD-r²SCAN relaxation and search for lower states, in the DFT code (257 atoms): 91 s on one H100.", "DD-r²SCAN saddle search and search for lower states, in the DFT code (257 atoms): 1,491 s on one H100."]}